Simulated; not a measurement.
{"formula": "C11H10O3", "space_group": "P2_1", "property": "band gap", "method": {"name": "HSE06, without phonons or spin–orbit coupling, but for the values that name the coupling", "program": "dft", "known_error": ""}, "notes": ["Coordinates of k are in the reciprocal axes of the conventional cell."], "values": {"band_gap_eV": 2.65, "gap_type": "indirect", "valence_top_at": "zone-boundary point k = (0, 0, 0.5)", "conduction_bottom_at": "Γ", "least_direct_gap_eV": 2.68, "least_direct_gap_at": "Γ", "band_gap_with_spin_orbit_eV": 2.65}, "structure": {"cell": {"a": 7.107, "b": 6.103, "c": 10.294, "beta": 99.34}, "sites": [["C", "2a", 0.0067, 0.0001, 0.0682], ["C", "2a", 0.0017, 0.5, 0.7923], ["C", "2a", 0.058, 0.5159, 0.5076], ["C", "2a", 0.0956, 0.5032, 0.3801], ["C", "2a", 0.1714, 0.481, 0.75], ["C", "2a", 0.2097, 0.9963, 0.0342], ["C", "2a", 0.2024, 0.4715, 0.615], ["C", "2a", 0.2764, 0.4428, 0.3565], ["C", "2a", 0.3842, 0.4126, 0.5898], ["C", "2a", 0.3901, 0.9841, 0.8632], ["C", "2a", 0.4201, 0.3972, 0.4616], ["H", "2a", -0.0144, 0.5377, 0.297], ["H", "2a", 0.0834, 0.0607, 0.4752], ["H", "2a", 0.1325, 0.0081, 0.2744], ["H", "2a", 0.2981, 0.4667, 0.8247], ["H", "2a", 0.301, 0.4314, 0.2555], ["H", "2a", 0.3592, 0.9915, 0.7563], ["H", "2a", 0.4794, 0.1216, 0.9023], ["H", "2a", 0.4607, 0.8304, 0.8955], ["H", "2a", 0.4389, 0.8506, 0.5556], ["H", "2a", 0.4966, 0.3815, 0.6723], ["O", "2a", 0.1309, 0.4998, 0.0206], ["O", "2a", 0.2066, 0.9955, 0.9054], ["O", "2a", 0.3533, 0.9928, 0.116]], "relaxed_in": "r²SCAN+rVV10", "starting_structure": "a measured one from the Crystallography Open Database"}, "ground_state": {"method": "r²SCAN+rVV10", "program": "dft", "energy_above_hull_meV_per_atom": 234, "band_gap_eV": 2.0, "magnetic_order": "none"}, "notes_on_the_results": {"notes": ["Spin–orbit coupling doesn't change the gap in r²SCAN on this structure, and so is taken not to change HSE06's.", "The remaining notes are on the crystal's structure and ground state.", "Its volume ends 9% smaller and its cell's b ends 7% shorter than in the measured structure from which it began. The calculation leaves out thermal and zero-point expansion."]}, "run_times": {"this_property": ["HSE06 single point with band energies (48 atoms, 24 k-points, bands at 4 k-points): 47 s on 16 vCPUs (Intel Xeon).", "r²SCAN single point, 2 runs (48 atoms): 10 s (24 k-points) and 17 s (90 k-points) on 16 vCPUs (Intel Xeon).", "r²SCAN single point with band energies, 2 runs (48 atoms, 24 k-points): 18 s (bands at 21 k-points) and 19 s (bands at 76 k-points) on 16 vCPUs.", "r²SCAN+SOC single point with band energies (48 atoms, 24 k-points, with a search for the band edges over many further k-points): 84 s on 16 vCPUs (Intel Xeon).", "Together these used 52 vCPU-minutes.", "Of these, the runs added for a study of the band edges with spin–orbit coupling (methods run: r²SCAN, r²SCAN+SOC) used 39 vCPU-minutes.", "A calculation may also rest on runs that weren't added for it."]}}